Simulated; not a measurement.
{"fragment": "CH3CCHCCH3", "formula": "C5H7", "face": "θ-CuAl₂(001)", "about": "Part of a network of reactions for the thermal atomic layer deposition of CuAl2 on itself. The slab was cut from the crystal at rev-vdW-DF2's lattice (a = 6.044, c = 4.870 Å), and is 7.1 Å thick, with its lowest 55% of atoms held and Al outermost. In rev-vdW-DF2 it had the lowest surface energy of 29 endings of 9 low-index faces that aren't polar, each in its smallest cell, at chemical potentials midway between those of the film's equilibria with its two neighbouring solids. In rev-vdW-DF2's tests of this slab with Cl, CO and an adatom, a finer k-mesh than the energies' moved an energy of adsorption by up to 0.07 eV (5.8%), a wider cell (where the site was the same) by 0.02 eV (1.8%), and more held layers by 0.10 eV (8.0%), where the percentages are of those energies' mean size. The film is taken to be this form of the crystal, though it may grow in another, or be amorphous.", "method": "Plane-wave PAW DFT. rev-vdW-DF2 made the structures and vibrations, from starts that learned potentials proposed, and r²SCAN+rVV10, optB88-vdW and RPBE are single points on those structures. optB88-vdW is close kin to rev-vdW-DF2, so their agreement shows little, and RPBE has no dispersion, so it binds large fragments too weakly. A star marks what is adsorbed. Each fragment is alone in its cell on a clean face, where a film that grows is crowded and rough. Energies are electronic, with no zero-point energy unless they say so. The slab is Al64Cu24, with its lowest 48 atoms held, in a cell of 1.46 nm² by 25 Å, with a dipole correction. Its k-mesh is 3×3 for structures and 3×3 for energies, which are extrapolated from a Gaussian smearing of 0.2 eV. Each energy had a search for lower electronic states. rev-vdW-DF2's also tested for a magnet, and the other methods have spin only where it found one. Free molecules and solids were relaxed in rev-vdW-DF2 too, in cells and meshes of their own, and each method has one cutoff for them and the slab. Atoms count as bonded within 1.22 times the sum of their covalent radii plus 0.1 Å, and hollows of different stacking aren't told apart. Wavenumbers are with the slab held still, so by the reduced mass the stretch of a bond to one of its atoms is too low, by up to about half where that atom is much the lighter.", "search": "The learned potential PET-MAD relaxed 112 starts, which were made by docking it at random sites. It then tried 96 changes to the lowest. Another learned potential relaxed 144 more starts. DFT relaxed 4 of the proposed structures.", "known_errors": ["Against 9 binding energies of H, O and small molecules on Ru, Rh and Ir, derived from measurements, the mean absolute error was 0.33 eV (29% of the mean size) in rev-vdW-DF2, 0.49 (43%) in r²SCAN+rVV10, 0.33 (29%) in optB88-vdW and 0.29 (25%) in RPBE. In rev-vdW-DF2, all of them were too strong. RPBE's error is mostly that of NH₃ and two alkanes, which it binds too weakly or not at all. In rev-vdW-DF2, 7 differences between them of over 0.2 eV (0.61 on average) were 25% off, and 100% had the right sign. So rev-vdW-DF2 missed our pass mark (0.2 eV and 25%, with differences under 50% off and 85% right in sign). Trends between faces are barely tested. No measured case had a halogen, a precursor or a large ligand, or was on Mo or a compound.", "A random 75 early fragments were searched again, about three times as hard and from another seed. In rev-vdW-DF2 that found a state over 0.1 eV lower (3% of a mean formation energy) in 6 of them, by at most 0.8 eV. The larger ones among them had had about 50 to 65 starts on PET-MAD, where later ones have 112."], "first_starts_that_became_something_else_on_PET-MAD": {"cyclo[C(CH3)C(CH3)CH]*": 5, "CH3CCCCH3* + H*": 1}, "formation_energy_eV": {"reaction": "5 CH4(g) → CH3CCHCCH3* + 6.5 H2(g)", "rev-vdW-DF2": 4.26, "r²SCAN+rVV10": 4.89, "optB88-vdW": 4.06, "RPBE": 5.62, "range": "1.56 eV, 33% of their mean size (0.83 eV without RPBE)", "signs": "agree"}, "in_rev-vdW-DF2": {"bonded": "C to 2 Al (×2)", "bonds_to_the_slab_Å": {"C5–Al(s)": [2.05, 2.14], "C8–Al(s)": [2.05, 2.14]}, "own_bonds_Å": {"C1–C5": 1.54, "C5–C6": 1.42, "C6–C8": 1.42, "C8–C9": 1.54}, "bader_charge_e": -2.24, "bader_charges_e": {"C1": 0.01, "C5": -1.07, "C6": -0.05, "C8": -1.07, "C9": 0.01}, "work_function_eV": {"clean": 4.06, "with_it": 3.87}, "largest_move_of_a_slab_atom_Å": 0.73, "wavenumbers_cm-1": "101 129 138 154 170 189 228 232 289 312 398 495 537 896 912 921 997 1017 1030 1055 1221 1235 1343 1352 1403 1427 1427 1434 1435 2885 2901 2903 2957 2957 2959 2960", "poses_and_their_eV_above_it_on_the_structures_mesh": [["C to 2 Al (×2)", 0.0], ["C to 1 Al; C to 2 Al", 0.06], ["C to 2 Al; C to 1 Al", 0.18], ["C to 2 Al (×2)", 0.36]], "structure_Å": "C1 0.00 0.00 2.83; H2 0.94 -0.01 3.41; H3 -0.06 0.98 2.33; H4 -0.83 -0.04 3.55; C5 -0.07 -1.17 1.84; C6 0.01 -2.45 2.44; H7 0.01 -2.45 3.55; C8 0.08 -3.73 1.84; C9 0.01 -4.90 2.83; H10 -0.93 -4.90 3.41; H11 0.84 -4.86 3.55; H12 0.07 -5.88 2.33; Al(s) -1.58 -0.69 0.39; Al(s) 1.24 -1.05 0.26; Al(s) -1.24 -3.86 0.26; Al(s) 1.59 -4.21 0.39"}, "run_times": ["a search for a fragment's poses with the learned potential PET-MAD (100 atoms): 686 s on 16 vCPUs (Intel Xeon).", "relaxations with a learned potential, and not DFT (100 atoms): 28 s on one shared H100.", "rev-vdW-DF2 relaxation of a slab, 5 runs (88 to 100 atoms): 45 to 295 s each on 16 vCPUs (AMD EPYC).", "rev-vdW-DF2 single point on a slab, with a search for lower electronic states, 4 runs (88 to 100 atoms): 29 to 243 s each on 16 vCPUs (AMD EPYC).", "r²SCAN+rVV10 single point on a slab, with a search for lower electronic states, 2 runs (88 to 100 atoms): 112 to 133 s each on 16 vCPUs (AMD EPYC).", "optB88-vdW single point on a slab, with a search for lower electronic states, 2 runs (88 to 100 atoms): 32 to 49 s each on 16 vCPUs (AMD EPYC).", "RPBE single point on a slab, with a search for lower electronic states, 2 runs (88 to 100 atoms): 34 to 35 s each on 16 vCPUs (AMD EPYC).", "rev-vdW-DF2 force constants of an adsorbate by finite differences in the DFT code, 2 runs (100 atoms): 833 to 952 s each on 16 vCPUs (AMD EPYC)."]}